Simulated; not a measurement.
{"formula": "Sc4Zn3Ga", "space_group": "R-3m", "property": "electric field gradients and quadrupole couplings", "method": {"name": "r²SCAN", "program": "dft", "known_error": "In our tests on 74 crystals, 83 quadrupole couplings of various elements lay typically 10% from the measured ones, and within 25% four times in five, though small ones can be far off."}, "notes": ["The gradients are for atoms at rest. Vzz is the tensor's principal value of largest size. A coupling is the size of eQVzz/h, for the isotope's tabulated quadrupole moment Q (Stone, IAEA, INDC(NDS)-0833, 2021). A site's number counts its element's sites in the structure's order."], "caution": "Some of these results are doubtful; see the notes after them.", "structure": {"cell": {"a": 4.71, "c": 23.101}, "sites": [["Sc", "6c", 0, 0, 0.1248], ["Sc", "6c", 0, 0, 0.3749], ["Zn", "3a", 0, 0, 0], ["Zn", "6c", 0, 0, 0.2521], ["Ga", "3b", 0, 0, 0.5]], "relaxed_in": "r²SCAN", "starting_structure": "a calculated one from the Alexandria database"}, "values": {"sites": {"Sc1": {"Vzz_1e21_V_per_m2": -0.23, "asymmetry": 0.0, "isotope": "45Sc", "quadrupole_coupling_size_MHz": 1.24, "highest_NQR_line_MHz": 0.265}, "Sc2": {"Vzz_1e21_V_per_m2": 0.29, "asymmetry": 0.0, "isotope": "45Sc", "quadrupole_coupling_size_MHz": 1.52, "highest_NQR_line_MHz": 0.326}, "Zn1": {"Vzz_1e21_V_per_m2": 0.1, "asymmetry": 0.0, "isotope": "67Zn", "quadrupole_coupling_size_MHz": 0.29, "highest_NQR_line_MHz": 0.087}, "Zn2": {"Vzz_1e21_V_per_m2": 0.29, "asymmetry": 0.0, "isotope": "67Zn", "quadrupole_coupling_size_MHz": 0.859, "highest_NQR_line_MHz": 0.258}, "Ga": {"Vzz_1e21_V_per_m2": -0.18, "asymmetry": 0.0, "Vzz_axis": "along c (towards a neighbouring Sc)", "isotope": "69Ga", "quadrupole_coupling_size_MHz": 0.735, "highest_NQR_line_MHz": 0.367}}}, "ground_state": {"method": "r²SCAN", "program": "dft", "energy_above_hull_meV_per_atom": 0, "magnetic_order": "none"}, "notes_on_the_results": {"notes": ["By Löwdin's projections, Ga's p orbital along the axis of Vzz holds 1.06 electrons, and the two across it 1.05 each on average. These counts move charge from anions to cations, so they compare only between sites with like neighbours, and to about 0.03 electron. In our tests an imbalance of under 0.2 electron followed the gradient poorly.", "At Sc1, Sc2, Zn1 and Zn2, a coarser mesh of k-points may change the gradient by up to a quarter, or by 0.04 × 10²¹ V/m² where it is small."]}, "run_times": {"this_property": ["r²SCAN single point with electric field gradients, 2 runs (8 atoms): 9 s (1,372 k-points) and 16 s (2,916 k-points) on 16 vCPUs (AMD EPYC).", "r²SCAN single point (8 atoms, 784 k-points): 22 s on 4 vCPUs (AMD EPYC).", "Together these used 8.1 vCPU-minutes."]}}